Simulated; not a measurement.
{"formula": "Ca2Rh4Ga3Sn", "space_group": "P-4m2", "property": "relaxed structure and formation energy", "method": {"name": "r²SCAN", "program": "dft", "known_error": "On alloys and other crystals with few anions or none in our tests, it missed measured formation enthalpies by 0.05 eV per atom and volumes by 1.5% on average. Its competing phases and elements may have used any of our builds. Put on one zero, their energies agreed within 0.13 meV per atom in nine of ten, but about one magnetic run in fifty ended in another state."}, "notes": ["A learned potential took the relaxation's first steps, and DFT finished it. No distortion of lower symmetry was looked for, except any that an order of spins or orbitals brings, so the crystal may be unstable against one.", "The values with spin–orbit coupling rest on a further run, with no atom moved. All the others leave it out.", "The hull is built from a list of measured and predicted phases of these elements, in the same method. Most of those were relaxed by a learned potential and then loosely by DFT, which in a few left the potential's cell as it was.", "In our tests the cohesive energies of 22 transition metals missed by 0.4 eV per atom on average, and a compound carries its elements' errors in proportion.", "The states at the Fermi level are averaged over about 0.1 eV.", "A label such as Rh1 counts that element's sites, in the structure's order.", "The formation energy is relative to fcc Ca, fcc Rh, α-Ga and grey Sn.", "Our list of phases has no other structure of this formula, so none was compared.", "r²SCAN puts grey tin, the reference for Sn, about 0.1 eV per atom too far below white tin, the metal (against the real difference in Mehl et al., arXiv:2010.07168). So a metal's formation energy can be about 0.1 eV too high for each Sn atom, as our fit to measured intermetallics also finds, with a wide scatter. That changes its energy above the hull only where elemental Sn is a competing phase."], "structure": {"cell": {"a": 4.342, "c": 10.012}, "sites": [["Ca", "2g", 0, 0.5, 0.2288], ["Rh", "1a", 0, 0, 0], ["Rh", "1b", 0.5, 0.5, 0], ["Rh", "2g", 0, 0.5, 0.637], ["Ga", "1c", 0.5, 0.5, 0.5], ["Ga", "2g", 0, 0.5, 0.8829], ["Sn", "1d", 0, 0, 0.5]], "relaxed_in": "r²SCAN", "before_relaxation": {"source": "a calculated one from the Alexandria database", "space_group": "P-4m2", "cell": {"a": 4.384, "c": 10.09}, "sites": [["Ca", "2g", 0, 0.5, 0.229], ["Rh", "1a", 0, 0, 0], ["Rh", "1b", 0.5, 0.5, 0], ["Rh", "2g", 0, 0.5, 0.6376], ["Ga", "1c", 0.5, 0.5, 0.5], ["Ga", "2g", 0, 0.5, 0.8825], ["Sn", "1d", 0, 0, 0.5]]}}, "values": {"formation_energy_eV_per_atom": -0.719, "energy_above_hull_meV_per_atom": 40, "cohesive_energy_eV_per_atom": 4.49, "band_gap_eV": 0.0, "states_at_fermi_level_per_eV_per_atom": 0.46, "unenhanced_sommerfeld_coefficient_mJ_per_K2_per_mol_of_atoms": 1.1, "density_g_per_cm3": 7.21, "volume_Å3_per_atom": 18.87, "magnetic_order": "none", "formation_energy_with_spin_orbit_eV_per_atom": -0.716, "band_gap_with_spin_orbit_eV": 0.0, "states_at_fermi_level_with_spin_orbit_per_eV_per_atom": 0.47, "dimensions_of_bonding": 3, "is_polar": false, "nearest_neighbours_Å": {"Rh–Ga": 2.46, "Rh–Sn": 2.57, "Ca–Rh": 3.16}, "neighbours": {"Ca": "8 Rh (4 at 3.16 and 4 at 3.35 Å), 7 Ga (4 at 3.27, 1 at 3.46 and 2 at 3.48 Å) and 2 Sn at 3.48 Å", "Rh1 and Rh2": "4 Ga at 2.47 Å, 4 Rh at 3.07 Å and 4 Ca at 3.16 Å [distorted cuboctahedron]", "Rh3": "3 Ga (1 at 2.46 and 2 at 2.57 Å), 2 Sn at 2.57 Å and 4 Ca at 3.35 Å", "Ga1": "4 Rh at 2.57 Å, 4 Sn at 3.07 Å and 4 Ca at 3.48 Å [distorted cuboctahedron]", "Ga2": "5 Rh (1 at 2.46 and 4 at 2.47 Å) and 5 Ca (4 at 3.27 and 1 at 3.46 Å)", "Sn": "4 Rh at 2.57 Å, 4 Ga at 3.07 Å and 4 Ca at 3.48 Å [distorted cuboctahedron]"}, "shortest_distances_of_other_pairs_Å": {"Ga–Ga": 3.86}, "lowest_mixture_of_other_formulas": [{"formula": "CaRh2Ga2", "space_group": "I4/mmm", "share_of_atoms": 0.5, "formation_energy_eV_per_atom": -0.777, "structure_is_from": "OQMD"}, {"formula": "CaRhSn", "space_group": "Pnma", "share_of_atoms": 0.3, "formation_energy_eV_per_atom": -0.751, "structure_is_from": "OQMD"}, {"formula": "RhGa", "space_group": "Pm-3m", "share_of_atoms": 0.2, "formation_energy_eV_per_atom": -0.727, "structure_is_from": "the Materials Project"}], "energy_above_that_mixture_meV_per_atom": 40}, "notes_on_the_results": {"notes": ["No lower state came from starting with parallel or opposed spins."]}, "run_times": {"relaxation_and_ground_state": ["The learned potential PET-MAD, first guess at the structure, which DFT may not use (10 atoms): 12 s on 4 vCPUs (AMD EPYC).", "r²SCAN single point, 12 runs (10 atoms): from 11 s (196 k-points, light settings) to 31 s (192 k-points, spin-polarised, light settings) on 4 vCPUs (AMD EPYC), summing to 4.2 min.", "r²SCAN single point, 2 runs (20 atoms, spin-polarised, light settings): 14 s (98 k-points) and 25 s (128 k-points) on 16 vCPUs (AMD EPYC).", "r²SCAN relaxation (10 atoms, 196 k-points, 5 steps): 15 s on 4 vCPUs (AMD EPYC).", "r²SCAN single point with band energies (10 atoms, 256 k-points, bands at 126 k-points): 15 s on 16 vCPUs (AMD EPYC).", "r²SCAN single point with density of states (10 atoms, 147 k-points, 1,176-point k-mesh for the density of states): 36 s on 4 vCPUs (AMD EPYC).", "r²SCAN+SOC single point with density of states (10 atoms, 147 k-points, 1,176-point k-mesh for the density of states): 44 s on 16 vCPUs (AMD EPYC).", "Together these used 47 vCPU-minutes."]}}